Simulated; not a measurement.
{"material": "amorphous Si₅₀Al₃₇Ca₁₃ oxide", "family": "silicate glasses and oxynitrides", "design": {"base": "Si", "second": "Al", "second_percent": 37, "third": "Ca", "third_percent": 13, "fourth": null, "fourth_percent": 0, "nitrogen": 0}, "nominal_atomic_percent": {"Al": 13.78, "Ca": 4.84, "O": 62.76, "Si": 18.62}, "method": "One cell of this glass, which learned potentials quenched from the melt and DFT then relaxed. One cell's values scatter about the glass's. Springs kept the hot anions from pairing. So fast a quench leaves more disorder than a real glass has, and the composition may really crystallise or unmix. VASP then calculated the cells in r²SCAN+rVV10 at one k-point, without spin. A cell counts as relaxed if no force is over 0.15 eV/Å. A learned potential proposes how the ions follow a strain or a field, and directions in which it slides are pinned. That can leave one cell's modulus a fifth too high. The moduli are Voigt's averages, an upper bound. Neighbours are counted within 1.32 times the cation's usual distance to its three nearest anions, and their means are over the cations. The mean bond length averages each kind of bond's median. The formation energy is from the elements' crystals and molecules, whose runs had their own cutoff and k-meshes, with no correction. The electrons' responses are plain r²SCAN's. The spectrum is of independent electrons on a finer mesh, with the empty bands raised by HSE06's shift. Tauc's line is fitted where α is 30,000 to 200,000 per cm, and no gap is given where it ends well below the cells' lowest transitions. The index is at 633 nm, from ε∞ in a finite field, with that spectrum's dispersion.", "check_against_measurements": {"summary": "Against measurements on dense films and bulk glasses of oxides and oxynitrides, this method's mean error, and its root-mean-square error in a change, were: density 1% low and 5% (45 cases); Young's modulus 18% low and 21% (29 cases); index 1% high and 3% (34 cases); dielectric constant κ 3% low and 37% (76 cases); Tauc gap 13% low and 23% (31 cases, and 1 with no value). Over amorphous materials of all sorts, they were 1% high and 2% for 50 bond lengths, and 1% high and 13% for 53 coordination numbers. No formation energy or thermal conductivity was compared.", "properties": {"density": {"bar": "met", "least_change_taken_as_resolved": "12%"}, "Young's modulus": {"bar": "missed, with an error in a change of 21% (23% among films), against a bar of 11% and 64% for predicting no change", "least_change_taken_as_resolved": "26%"}, "refractive index": {"bar": "missed, with an error in a change of 4.1% among films, against a bar of 3.5% and 19% for predicting no change", "least_change_taken_as_resolved": "7%"}, "dielectric constant κ": {"bar": "missed, with an error in a change of 37% (45% among films), against a bar of 15% and 90% for predicting no change", "least_change_taken_as_resolved": "45%"}, "Tauc gap": {"bar": "missed, with an error in a change of 23%, against a bar of 9% and 39% for predicting no change", "least_change_taken_as_resolved": "26%"}, "mean bond length": {"bar": "missed, with an error in a change of 2.7% among films, against a bar of 2% and 22% for predicting no change", "least_change_taken_as_resolved": "4%"}, "mean coordination number": {"bar": "missed, with an error in a change of 13% (15% among films), against a bar of 10% and 69% for predicting no change", "least_change_taken_as_resolved": "17%"}}}, "atoms_in_the_cell": {"Al": 14, "Ca": 5, "O": 64, "Si": 19}, "density_g_per_cm3": 2.634, "youngs_modulus_gpa": 78.967, "mean_coordination": 4.421, "mean_bond_length_angstrom": 1.84, "formation_energy_ev_per_atom": -3.099, "bulk_modulus_gpa": 50.154, "shear_modulus_gpa": 31.904, "failures": [], "structure_from_the_learned_potential": {"cubic_cell_side_angstrom": 11.077, "positions_angstrom": {"Al": [[6.298, 6.418, 8.366], [1.025, 4.647, 9.415], [10.694, 9.587, 0.361], [5.602, 4.086, 1.181], [3.249, 6.097, 1.412], [9.942, 6.901, 2.588], [9.819, 4.237, 7.611], [1.614, 2.532, 7.931], [3.006, 3.284, 10.884], [1.068, 9.308, 3.637], [7.829, 4.474, 2.932], [2.035, 2.378, 2.446], [10.7, 9.351, 8.732], [3.708, 8.158, 4.355]], "Ca": [[3.754, 11.058, 4.393], [8.67, 5.338, 10.564], [3.354, 9.898, 0.97], [6.74, 8.052, 4.806], [0.209, 2.59, 4.719]], "O": [[0.034, 9.915, 2.236], [4.849, 6.17, 0.479], [0.531, 5.384, 4.755], [6.564, 5.025, 3.982], [0.77, 9.956, 7.634], [10.315, 10.654, 9.879], [2.598, 2.702, 4.096], [2.446, 6.199, 2.976], [8.556, 8.159, 3.108], [2.761, 9.173, 3.151], [4.806, 3.28, 10.722], [9.645, 0.737, 3.373], [2.29, 4.734, 0.658], [0.187, 8.337, 10.229], [4.147, 4.668, 5.043], [4.725, 7.128, 8.289], [0.662, 3.486, 2.292], [6.493, 4.706, 8.472], [0.798, 1.403, 6.625], [10.996, 4.338, 10.797], [9.423, 5.851, 8.249], [2.415, 7.511, 0.561], [2.305, 7.463, 5.19], [10.662, 1.092, 0.792], [4.869, 8.581, 10.529], [7.319, 1.024, 4.792], [4.88, 2.136, 5.057], [4.905, 6.945, 3.876], [8.977, 6.92, 1.054], [9.685, 4.12, 5.852], [4.654, 0.067, 2.389], [5.585, 0.743, 0.104], [5.68, 2.561, 2.045], [2.628, 8.578, 9.27], [6.894, 6.872, 10.004], [8.731, 3.318, 8.55], [4.858, 9.261, 5.03], [0.108, 5.99, 1.739], [8.984, 9.457, 0.744], [7.286, 4.62, 1.248], [2.74, 2.028, 0.934], [4.202, 1.205, 8.975], [3.021, 0.093, 6.796], [1.086, 1.018, 3.035], [4.438, 4.799, 2.368], [4.715, 9.776, 8.272], [8.435, 2.91, 3.301], [9.244, 5.506, 3.573], [9.562, 6.818, 5.826], [2.417, 3.573, 9.304], [5.664, 0.526, 6.822], [2.883, 2.999, 6.713], [0.245, 7.688, 3.634], [7.336, 7.126, 7.102], [6.598, 8.149, 1.267], [1.22, 10.34, 5.054], [1.325, 10.514, 0.096], [1.009, 1.526, 9.346], [1.453, 6.277, 9.373], [9.455, 8.497, 7.933], [0.393, 3.905, 7.937], [6.623, 2.141, 9.206], [7.295, 0.595, 2.212], [6.907, 2.849, 6.663]], "Si": [[7.166, 3.288, 8.206], [4.994, 5.331, 3.826], [3.59, 3.171, 5.305], [6.241, 1.662, 5.824], [5.304, 1.821, 10.026], [0.644, 4.635, 1.163], [5.834, 7.39, 0.042], [4.368, 0.144, 7.716], [8.205, 8.293, 1.509], [0.423, 0.602, 10.461], [8.956, 7.119, 7.336], [10.846, 0.479, 2.296], [5.768, 0.999, 1.737], [9.992, 5.475, 5.039], [8.112, 1.352, 3.381], [1.449, 6.607, 4.137], [1.359, 10.942, 6.551], [1.69, 7.605, 10.189], [4.213, 8.449, 9.007]]}}, "structure_relaxed_by_dft": {"cubic_cell_side_angstrom": 11.042, "positions_angstrom": {"Al": [[6.259, 6.38, 8.346], [1.034, 4.644, 9.364], [10.635, 9.559, 0.358], [5.59, 4.087, 1.171], [3.239, 6.075, 1.414], [9.915, 6.893, 2.577], [9.788, 4.209, 7.584], [1.624, 2.527, 7.897], [3.008, 3.276, 10.839], [1.051, 9.279, 3.62], [7.814, 4.463, 2.921], [2.04, 2.377, 2.438], [10.641, 9.323, 8.705], [3.7, 8.146, 4.353]], "Ca": [[3.7, 0.004, 4.377], [8.658, 5.321, 10.535], [3.339, 9.885, 0.973], [6.719, 8.073, 4.792], [0.186, 2.573, 4.69]], "O": [[0.026, 9.872, 2.218], [4.838, 6.132, 0.48], [0.534, 5.354, 4.758], [6.555, 5.004, 3.976], [0.745, 9.92, 7.607], [10.271, 10.629, 9.842], [2.588, 2.702, 4.087], [2.443, 6.171, 2.976], [8.533, 8.142, 3.11], [2.745, 9.142, 3.144], [4.803, 3.263, 10.69], [9.636, 0.729, 3.374], [2.285, 4.717, 0.654], [0.167, 8.311, 10.199], [4.134, 4.671, 5.043], [4.681, 7.079, 8.287], [0.651, 3.468, 2.282], [6.468, 4.674, 8.467], [0.792, 1.409, 6.596], [10.966, 4.327, 10.743], [9.382, 5.82, 8.222], [2.408, 7.483, 0.559], [2.317, 7.43, 5.201], [10.628, 1.105, 0.785], [4.849, 8.555, 10.506], [7.318, 1.013, 4.783], [4.883, 2.143, 5.011], [4.9, 6.937, 3.868], [8.959, 6.932, 1.037], [9.636, 4.098, 5.828], [4.625, 0.084, 2.399], [5.57, 0.719, 0.112], [5.699, 2.561, 2.033], [2.609, 8.583, 9.246], [6.877, 6.856, 9.968], [8.718, 3.284, 8.534], [4.839, 9.265, 5.013], [0.112, 5.98, 1.725], [8.926, 9.47, 0.746], [7.272, 4.626, 1.241], [2.736, 2.017, 0.92], [4.173, 1.182, 8.96], [2.998, 0.079, 6.781], [1.111, 0.999, 3.013], [4.424, 4.778, 2.369], [4.718, 9.731, 8.233], [8.427, 2.897, 3.274], [9.225, 5.489, 3.55], [9.525, 6.798, 5.805], [2.421, 3.572, 9.264], [5.637, 0.539, 6.798], [2.915, 2.96, 6.706], [0.246, 7.658, 3.637], [7.288, 7.083, 7.073], [6.564, 8.113, 1.284], [1.2, 10.31, 5.033], [1.313, 10.478, 0.091], [1.023, 1.522, 9.305], [1.447, 6.275, 9.32], [9.392, 8.473, 7.912], [0.402, 3.896, 7.893], [6.603, 2.103, 9.169], [7.277, 0.565, 2.214], [6.902, 2.847, 6.635]], "Si": [[7.15, 3.26, 8.186], [4.984, 5.32, 3.821], [3.592, 3.166, 5.288], [6.23, 1.661, 5.798], [5.288, 1.797, 9.999], [0.643, 4.622, 1.15], [5.816, 7.36, 0.046], [4.351, 0.134, 7.69], [8.17, 8.291, 1.512], [0.418, 0.606, 10.419], [8.908, 7.09, 7.311], [10.824, 0.476, 2.28], [5.755, 0.993, 1.739], [9.956, 5.453, 5.02], [8.1, 1.338, 3.37], [1.457, 6.58, 4.146], [1.34, 10.908, 6.532], [1.676, 7.594, 10.157], [4.191, 8.423, 8.984]]}}, "run_times": ["melt and quench on the learned potential PET-MAD-S 1.6 (with VASP's single points, to correct its pressure), 6 runs (102 atoms): 2,976 to 5,882 s each on 4 vCPUs (AMD EPYC, Intel Xeon).", "r²SCAN+rVV10 relaxation in VASP, 6 runs (102 atoms): 381 to 590 s each on 16 vCPUs (AMD EPYC).", "r²SCAN response to a field in VASP, 4 runs (102 atoms): 789 to 1,670 s each on 16 vCPUs (AMD EPYC, Intel Xeon).", "r²SCAN+rVV10 force constants in VASP, 4 runs (102 atoms): 416 to 805 s each on 16 vCPUs (AMD EPYC, Intel Xeon).", "r²SCAN+rVV10 elastic constants in VASP, 6 runs (102 atoms): 667 to 1,109 s each on 16 vCPUs (AMD EPYC, Intel Xeon).", "HSE06 levels in VASP, 4 runs (102 atoms): 122 to 230 s each on 16 vCPUs (AMD EPYC, Intel Xeon).", "r²SCAN optical spectrum in VASP, 4 runs (102 atoms): 314 to 631 s each on 16 vCPUs (AMD EPYC, Intel Xeon).", "r²SCAN response to a field in VASP (again, by damped steps, as the Born charges had missed their sum rule) (102 atoms): 2,057 s on 16 vCPUs (AMD EPYC)."]}